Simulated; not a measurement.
{"formula": "GdAl2", "space_group": "Fd-3m", "property": "relaxed structure and ground state", "method": {"name": "r²SCAN+D4", "program": "dft", "in_general": "The crystal is relaxed with density functional theory in a plane-wave PAW code, using r²SCAN+D4, with spin. That is r²SCAN, a meta-GGA functional, with the D4 correction for dispersion forces. DFT starts from a learned potential's guess (PET-MAD or PET-OMat) where that lies near the starting structure, and from the starting structure too where the guess goes far. A few collinear magnetic orders are tried wherever a moment survives, and the relaxation keeps the starting symmetry unless such an order lowers it. All this is at 0 K, for perfectly ordered crystals, without zero-point energy, spin–orbit coupling or a Hubbard U. D4 adds an attraction between pairs of atoms, whose strength goes by their elements, their numbers of neighbours and their estimated charges, and a term for triples. For many elements the pairs' strength can change abruptly with the number of neighbours, which put steps of up to 40 meV per atom in the energies of their measured crystals as we scaled the cells. Such steps turned up with Be, Na, Mg, K, Ca, Cr, Mn, Fe, Co, Ni, Rb, Sr, Tc, Ru, Pd, In, Sn, Cs, Ba, Eu, Re, Os, Tl and Pb, though seldom with some of them. Smaller ones, of up to about 7 meV per atom, also turned up with some of the other elements, most often Mo and W."}, "structure": {"origin_choice": 2, "cell": {"a": 7.862}, "sites": [["Gd", "8a", 0.125, 0.125, 0.125], ["Al", "16d", 0.5, 0.5, 0.5]], "relaxed_in": "r²SCAN+D4", "starting_structure": "a calculated one from the Materials Project", "before_relaxation": {"space_group": "Fd-3m", "origin_choice": 2, "cell": {"a": 7.884}, "sites": [["Gd", "8a", 0.125, 0.125, 0.125], ["Al", "16d", 0.5, 0.5, 0.5]]}}, "values": {"volume_Å3_per_atom": 20.25, "density_g_per_cm3": 5.77, "formation_energy_eV_per_atom": -0.573, "band_gap_eV": 0.0, "magnetic_order": "ferromagnetic", "net_spin_moment_μB_per_formula_unit": 7.57, "largest_atomic_spin_moment_μB": 7.34}, "notes_on_the_results": {"notes": ["Relaxed GdAl₂: space group Fd-3m, 6 atoms in the primitive cell, 20.25 Å³ per atom, 5.77 g/cm³", "Neighbours: Gd has 12 Al at 3.26 Å and 4 Gd at 3.40 Å. Al has 6 Al at 2.78 Å and 6 Gd at 3.26 Å [icosahedron].", "Formation energy: −0.573 eV per atom, from ferromagnetic hcp Gd (space group P6_3/mmc) and fcc Al (space group Fm-3m).", "Magnetism: ferromagnetic, with a net moment of 7.57 μB per formula unit (μ₀M = 1.453 T). The moments within atomic spheres, whose radii are about 0.4 of each atom's shortest bond and so grow with it, are Gd 7.34, Al −0.04 μB.", "This is the lowest state found from six collinear starts. On the structure relaxed from parallel spins, rougher runs with fewer k-points give the states these energies in meV per Gd, by the share of Gd–Gd pairs that are opposed: parallel, 0; 1/4 at 3.40 Å and 7/12 at 6.52 Å, +19.4; 1/4 at 3.40 Å and 3/4 at 6.52 Å, +25; half at 3.40 Å and half at 6.52 Å, +37; all at 3.40 Å and all at 6.52 Å, +64. With each relaxed and with the full k-points, the best other state lies 22 meV per Gd higher. The list leaves out further states, from +77 up.", "Band gap (r²SCAN+D4): none, so it is a metal. The density of states at the Fermi level, averaged over about 0.1 eV, is 0.34 per eV per atom. Its spin polarisation is 9%, in favour of the minority spin."]}, "run_times": {"this_calculation": ["r²SCAN+D4 single point, 7 runs (6 atoms, spin-polarised): from 8 s (4×4×4 k-mesh) to 17 s (9×9×9 k-mesh) on 4 vCPUs (AMD EPYC), summing to 82 s.", "r²SCAN+D4 single point, 6 runs (spin-polarised): from 4 s (12 atoms, 256 k-points, light settings) to 19 s (24 atoms, 256 k-points) on 16 vCPUs (AMD EPYC), summing to 53 s.", "r²SCAN+D4 relaxation (6 atoms, 7×7×7 k-mesh, spin-polarised, 4 steps): 17 s on 4 vCPUs (AMD EPYC).", "r²SCAN+D4 relaxation, 2 runs (spin-polarised): 10 s (12 atoms, 196 k-points, 5 steps) and 51 s (24 atoms, 90 k-points, 4 steps) on 16 vCPUs (AMD EPYC).", "r²SCAN+D4 single point with band energies (6 atoms, 1,024 k-points, bands at 72 k-points, spin-polarised): 35 s on 4 vCPUs (AMD EPYC).", "Together these used 39 vCPU-minutes."]}}